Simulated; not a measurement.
{"formula": "Ti2AsTe2", "space_group": "R-3m", "property": "Bader charges", "method": {"name": "r²SCAN+rVV10, with Bader's analysis of the density", "program": "our DFT code", "known_error": "In our tests on over 100 crystals, our DFT code's and VASP's mean charges of an element differed by 0.01 e in the median, and by about 0.3 e at most, in perchlorates, where our DFT code's match a calculation with all the electrons."}, "notes": ["A Bader charge is not an oxidation state: in a salt it's usually smaller, and in an alloy it also counts how the atoms share the space.", "Our own script averages the atoms' charges, and gives any maximum of the density on a bond between two like atoms of a non-metal or metalloid to those atoms.", "Electrons between the atoms, as in an electride, count as an atom's unless the density has a maximum there.", "The values leave out spin–orbit coupling."], "values": {"mean_charges_e": {"Ti": 1.46, "As": -1.54, "Te": -0.69}, "mean_basin_volumes_Å3": {"Ti": 10.6, "As": 24.7, "Te": 34.7}}, "structure": {"cell": {"a": 3.713, "c": 28.931}, "sites": [["Ti", "6c", 0, 0, 0.3822], ["As", "3a", 0, 0, 0], ["Te", "6c", 0, 0, 0.2238]], "relaxed_in": "r²SCAN+rVV10", "starting_structure": "a calculated one, made by putting other elements into a structure from the Materials Project or the Crystallography Open Database and relaxing it with the learned potential PET-OMat"}, "ground_state": {"method": "r²SCAN+rVV10", "program": "our DFT code", "energy_above_hull_meV_per_atom": 0, "magnetic_order": "none"}, "run_times": {"this_property": ["Our DFT code, r²SCAN+rVV10 single point with Bader charges (5 atoms, 784 k-points): 17 s on 4 vCPUs (AMD EPYC)."]}}